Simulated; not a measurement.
{"formula": "Co2TaGa", "space_group": "P6_3/mmc", "property": "magnetic ground state among collinear orders", "method": {"name": "r²SCAN", "program": "dft", "known_error": "On metals of V to Ni other than oxides and halides in our tests, it told rightly whether a magnet has a net moment or is an antiferromagnet in 82 of 96, made strong magnets' net moments 14% too large on average, and gave moments to 13 of 22 that have no magnetic order. Its competing phases and elements may have used any of our builds. Put on one zero, their energies agreed within 0.13 meV per atom in nine of ten, but about one magnetic run in fifty ended in another state."}, "notes": ["The moments are spins alone, and a site's is that within a sphere whose radius is about 0.4 of its atom's shortest bond.", "The values with spin–orbit coupling rest on a further run, with no atom moved and the spins started along c. All the others leave it out.", "r²SCAN puts the magnetic metals Cr, Fe and Co too low in energy beside many of their compounds, so one that has been made can seem unstable, most of all where that element is among its competing phases.", "Plain r²SCAN's moments in the antiferromagnetic metals that we tested were about right where the measured ones are large, but 1 to 2 μB too high where those are about 2 μB or less. Plain r²SCAN also gives moments, small or large, to many metals that have no magnetic order."], "caution": "Some of these results are doubtful; see the notes after them.", "structure": {"cell": {"a": 4.033, "c": 7.662}, "sites": [["Co", "4f", "1/3", "2/3", 0.5974], ["Ta", "2c", "1/3", "2/3", 0.25], ["Ga", "2a", 0, 0, 0]], "relaxed_in": "r²SCAN", "starting_structure": "a calculated one from the Open Quantum Materials Database"}, "values": {"magnetic_order": "antiferromagnetic", "kind_of_order_is_decided_in_this_method": true, "net_moment_μB_per_formula_unit": 0.0, "site_moments_μB": {"Co": [1.22, -1.22]}, "with_spin_orbit": {"sizes_of_spin_moments_μB": {"Co": 1.21}}, "without_it_on_the_same_k_points": {"sizes_of_spin_moments_μB": {"Co": 1.22}}, "list_of_orders": [{"order": "the ground state's order (spins opposed in none of the Co–Co pairs at 2.34 Å and 2/3 at 2.75 Å)", "energy_meV_per_magnetic_atom": -57}, {"order": "spins opposed in none of the Co–Co pairs at 2.34 Å and 1/3 at 2.75 Å", "energy_meV_per_magnetic_atom": -47}, {"order": "spins opposed in none of the Co–Co pairs at 2.34 Å and all at 2.75 Å", "energy_meV_per_magnetic_atom": -27}, {"order": "parallel spins (0.9 μB on Co)", "energy_meV_per_magnetic_atom": 0}, {"order": "spins opposed in all of the Co–Co pairs at 2.34 Å and none at 2.75 Å (0.9 μB on Co)", "energy_meV_per_magnetic_atom": 46}]}, "ground_state": {"method": "r²SCAN", "program": "dft", "energy_above_hull_meV_per_atom": 137}, "notes_on_the_results": {"notes": ["By their coarse meshes of k-points, the list's energies can be several meV off.", "The crystal lies 137 meV per atom above another structure of this formula, a measured one (COD 1524886) in space group Fm-3m.", "Spins are parallel out to 2.34 Å, and opposed in 2/3 of the Co–Co pairs at 2.77 Å. The spins form alternating (110) layers, 2.0 Å apart.", "This is the lowest state found from ten collinear starts. The list's distances and energies, per Co, are from rougher runs with fewer k-points, on the structure relaxed from parallel spins. With the two compared states relaxed and with the full k-points, this state lies 61 meV per Co below parallel spins. The list leaves out further states, from +54 up.", "In its magnetic order, a distortion strains the crystal by up to 0.6%, which is averaged out in the structure that is given."]}}